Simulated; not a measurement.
{"material": "amorphous SiO₂/largely crystalline HfO₂ with an oxide layer of 50% Nb and 50% Zr, at 10.9×10¹⁴ cations/cm²", "family": "thinner and thicker dipole layers between amorphous silica and largely crystalline hafnia", "design": {"dopant": "Zr", "codopant": "Nb", "share": 50, "cations": 12}, "added_cations_1e14_per_cm2": {"Nb": 5.44, "Zr": 5.44}, "method": "Learned potentials made this structure. NEP89 quenched the two films, and PET-MAD relaxed them, and then, with every mass set to 25 u, melted the middle of the stack at 5000 K, held it at 3200 K for 4.5 ps, cooled it to 1400 K in 9 ps and then to 100 K, and relaxed it. r²SCAN at 500 eV (PAW, Γ point, dipole correction) then relaxed it for up to 12 steps, towards 0.12 eV/Å. Atoms tagged 0 stayed where the potentials put them, and those tagged 2 moved as one body. The undoped stacks' and crystalline oxides' values were calculated beforehand in the DFT code, with the same PAW files. A threshold shift is the vacuum step of a blank, which is the same stack with a layer of HfO₂, less this stack's. The blank's layer has as many cations as this one. What HSE06 adds to the blank is taken from a blank with eight. No cell was tested for whether bonds still join the silica to the hafnia.", "check_against_measurements": "At this dose the method failed its check. With La, Al and Y, mean shifts from the blank were 0.37 V off, where predicting no shift gives 0.29, though the three came out in the measured order. From the stack with no layer, which wasn't the check's zero, they were 0.20 V off. The measured values were interpolated or scaled from other doses, and the other elements and quantities are unchecked at this one. No measured shift was compared for Nb. No measured shift was compared for Zr.", "limits": "There is no silicon channel, gate metal or fixed charge, and the layer was put at the interface by hand. The potentials have no explicit long-range electrostatics. PET-MAD's energies favour large dipoles more than r²SCAN's do, so it probably exaggerates differences between layers. The slab's free faces can set its gap. The melt's height is fixed by an assumed volume for each oxide, which the added thickness mostly repeats.", "note": "This is one small glass. Its step scatters from glass to glass by 0.6 to 1.2 V, depending on the layer, so only the mean of many is a prediction. A state's shares are as the DFT code divides it among the atoms, and another division would give other shares.", "zero_of_the_shifts": "The blank only adds HfO₂ to HfO₂, which should shift nothing, yet its vacuum step lies 0.41 ± 0.05 V from that of the stack with no layer, for an unknown cause. So the zero of these shifts is unsure by about that much, and those from the blank were mostly more negative than the measured ones. This layer's mean shift is negative from the blank and positive from the stack with no layer, so the calculation doesn't show which way it moves a threshold.", "threshold_shift_of_all_cells_V": {"mean": -0.252, "standard_error": 0.07, "cells": 127, "mean_from_the_stack_with_no_layer": 0.148}, "r2SCAN": {"vacuum_step_hafnia_less_silica_eV": -1.366, "slab_gap_eV": 3.463, "highest_filled_state_shares": {"Si": 0.0, "O": 0.96, "Hf": 0.04, "Zr": 0.0, "Nb": 0.0}, "lowest_empty_state_shares": {"Si": 0.0, "O": 0.3, "Hf": 0.02, "Zr": 0.05, "Nb": 0.62}, "threshold_shift_V": -0.258, "largest_force_left_eV_per_angstrom": 0.072, "dopants": {"Nb": {"effective_coordination_number": 5.02, "oxygen_bond_angstrom": 1.943, "share_of_its_oxygens_on_Si": 0.15, "share_of_its_oxygens_on_Hf": 0.48}, "Zr": {"effective_coordination_number": 5.45, "oxygen_bond_angstrom": 2.088, "share_of_its_oxygens_on_Si": 0.34, "share_of_its_oxygens_on_Hf": 0.38}}, "Si_O_Si_bridges": 42, "oxygens_on_one_Si": 12, "O_O_bonds": 0}, "structure_from_the_learned_potentials": {"cell_angstrom": [10.5, 10.5, 31.0], "elements": "Si Si O O O O Si Si O Si Si Si O O Si O O O O O Si Si Si O Si Si O O Si Si O Si O O O O O Si Si O O O O O O O O O O O Si O Si O O O Si O O O Si O O O O O O O O Si Si O O O O O Hf Hf Hf O O O Hf O O O O O Hf O Hf O Hf O O O O Hf O O Hf O Hf Hf Hf O O Hf Hf O Hf O O O O O Hf O O O O O Hf Hf Hf O Hf O Hf O O O O O O Hf O O O O O Hf O Hf O Zr O O O O O O O O O O O Zr O Nb Nb O O O O O O Nb O Nb O Zr Zr Nb Zr O O Nb O Zr O O O", "tags": "111011101000100000101010100111110001000011100110010010100101111001100101112111111212122221212121122212221112112222121112212121122211112222221121111111111111111111111111111111111111111", "positions_angstrom": [[1.368, 10.476, 12.474], [7.88, 1.243, 9.175], [2.418, 5.804, 9.64], [2.651, 1.291, 7.265], [4.351, 10.197, 13.141], [7.786, 9.894, 12.027], [4.396, 8.677, 12.571], [8.625, 1.405, 6.155], [3.771, 7.707, 13.751], [2.862, 2.906, 7.195], [1.826, 6.92, 8.548], [10.411, 3.842, 6.106], [8.669, 4.482, 19.685], [6.499, 3.457, 7.429], [7.624, 4.631, 7.473], [4.256, 3.054, 6.274], [7.015, 5.874, 6.649], [8.949, 10.359, 5.733], [5.899, 8.123, 12.426], [7.37, 8.236, 5.607], [8.84, 0.601, 11.868], [3.783, 0.12, 7.302], [3.636, 4.68, 9.739], [3.461, 9.398, 6.271], [7.399, 8.331, 11.849], [7.291, 8.768, 8.813], [8.755, 1.414, 7.799], [6.434, 4.21, 11.471], [8.705, 2.887, 13.909], [6.616, 4.125, 9.861], [8.304, 1.846, 12.737], [2.638, 4.504, 15.863], [2.096, 7.242, 5.402], [6.136, 8.044, 7.923], [7.091, 1.838, 5.669], [4.263, 4.507, 16.282], [9.135, 4.276, 7.018], [0.604, 6.722, 5.889], [6.324, 7.329, 6.46], [3.176, 3.6, 8.654], [6.874, 0.548, 17.289], [10.279, 0.112, 12.349], [6.922, 2.49, 9.644], [7.843, 4.937, 9.036], [9.776, 2.42, 5.524], [7.466, 8.028, 10.243], [1.675, 8.344, 9.361], [1.421, 3.504, 6.689], [3.222, 7.095, 7.725], [8.771, 4.431, 13.457], [3.409, 7.758, 6.247], [8.639, 8.682, 7.854], [5.029, 3.98, 12.3], [4.869, 7.239, 5.738], [3.744, 8.565, 11.08], [10.0, 7.893, 5.624], [8.78, 8.806, 6.206], [2.052, 10.47, 10.976], [7.026, 10.352, 9.061], [5.081, 2.572, 13.114], [1.212, 2.034, 14.77], [3.755, 4.077, 11.251], [10.202, 2.511, 14.433], [5.224, 0.85, 7.078], [3.758, 9.966, 8.763], [9.187, 4.987, 16.314], [5.227, 4.898, 9.345], [0.204, 5.249, 5.269], [0.657, 6.54, 7.507], [2.812, 9.366, 10.004], [5.748, 2.313, 6.557], [8.989, 1.047, 10.329], [3.676, 2.356, 21.684], [6.156, 2.539, 22.137], [7.969, 2.526, 25.726], [6.353, 1.066, 19.967], [7.45, 6.011, 20.394], [4.759, 4.112, 21.72], [4.936, 7.782, 21.638], [3.738, 9.614, 21.787], [0.29, 6.543, 13.906], [2.719, 6.031, 25.72], [10.044, 7.838, 21.599], [10.411, 2.529, 25.669], [9.301, 0.284, 16.154], [7.971, 6.025, 25.721], [2.712, 9.53, 25.723], [10.364, 7.782, 23.712], [9.115, 7.778, 25.298], [1.001, 2.612, 21.872], [6.528, 9.526, 24.198], [1.117, 0.665, 20.036], [9.116, 0.775, 25.301], [8.981, 5.968, 21.82], [7.642, 4.273, 23.909], [3.833, 6.085, 18.451], [8.97, 9.672, 21.527], [3.863, 0.777, 25.299], [5.115, 0.776, 23.714], [7.644, 0.774, 23.913], [2.43, 2.356, 19.992], [5.115, 7.775, 23.712], [3.863, 7.779, 25.296], [3.865, 4.278, 25.3], [10.177, 0.809, 21.503], [6.299, 9.483, 21.801], [1.038, 5.988, 22.122], [1.279, 6.031, 24.193], [7.525, 9.492, 19.896], [6.313, 6.078, 22.068], [6.529, 6.025, 24.197], [7.643, 7.777, 23.911], [5.115, 4.276, 23.716], [10.366, 0.777, 23.713], [0.983, 9.573, 22.051], [10.412, 6.03, 25.666], [2.301, 6.088, 20.519], [1.185, 1.334, 16.224], [8.914, 0.712, 19.491], [2.393, 7.781, 23.904], [2.394, 0.78, 23.907], [3.711, 0.682, 19.72], [6.528, 2.523, 24.199], [7.463, 4.076, 16.536], [1.276, 9.53, 24.193], [0.288, 9.568, 18.17], [5.02, 0.791, 21.563], [10.407, 9.53, 25.668], [1.28, 2.529, 24.195], [2.718, 2.53, 25.724], [6.242, 2.823, 17.937], [4.961, 7.731, 16.476], [8.537, 7.716, 20.165], [8.973, 2.531, 21.351], [5.154, 9.526, 25.666], [9.116, 4.274, 25.296], [5.16, 2.526, 25.672], [5.161, 6.03, 25.672], [7.964, 9.526, 25.731], [2.394, 4.279, 23.909], [3.778, 5.989, 21.931], [10.126, 4.297, 21.542], [10.366, 4.275, 23.71], [2.305, 9.465, 20.322], [8.938, 2.796, 17.762], [7.833, 2.49, 19.575], [2.725, 5.953, 15.09], [3.848, 2.669, 18.352], [3.516, 7.758, 20.202], [3.33, 4.278, 20.115], [8.776, 8.048, 15.668], [4.54, 0.976, 16.261], [1.825, 1.14, 13.529], [10.23, 6.602, 18.111], [1.603, 9.032, 13.192], [7.501, 2.734, 15.034], [6.87, 5.662, 15.194], [10.376, 4.464, 18.035], [5.956, 4.33, 20.094], [4.79, 4.449, 18.414], [10.003, 8.155, 17.263], [0.745, 4.836, 19.935], [1.06, 8.18, 15.968], [2.98, 9.04, 18.21], [6.38, 5.312, 17.828], [0.871, 2.679, 18.64], [5.534, 9.624, 18.698], [5.118, 1.074, 18.038], [8.274, 7.333, 12.753], [7.775, 9.852, 16.177], [2.256, 3.303, 14.862], [8.728, 6.206, 14.309], [5.233, 1.004, 14.299], [1.702, 7.547, 14.381], [4.904, 6.23, 14.982], [6.727, 10.238, 14.656], [6.029, 7.504, 19.858], [4.48, 8.038, 18.256], [1.595, 4.658, 17.048], [10.461, 1.053, 17.798], [1.035, 7.783, 20.249], [8.178, 8.881, 17.948], [4.866, 5.174, 13.349]]}, "structure_after_r2SCAN": {"cell_angstrom": [10.5, 10.5, 31.0], "elements": "Si Si O O O O Si Si O Si Si Si O O Si O O O O O Si Si Si O Si Si O O Si Si O Si O O O O O Si Si O O O O O O O O O O O Si O Si O O O Si O O O Si O O O O O O O O Si Si O O O O O Hf Hf Hf O O O Hf O O O O O Hf O Hf O Hf O O O O Hf O O Hf O Hf Hf Hf O O Hf Hf O Hf O O O O O Hf O O O O O Hf Hf Hf O Hf O Hf O O O O O O Hf O O O O O Hf O Hf O Zr O O O O O O O O O O O Zr O Nb Nb O O O O O O Nb O Nb O Zr Zr Nb Zr O O Nb O Zr O O O", "tags": "111011101000100000101010100111110001000011100110010010100101111001100101112111111212122221212121122212221112112222121112212121122211112222221121111111111111111111111111111111111111111", "positions_angstrom": [[1.484, 10.554, 12.396], [7.889, 1.238, 9.168], [2.421, 5.806, 9.634], [2.651, 1.291, 7.265], [4.446, 10.262, 12.932], [7.912, 9.932, 11.967], [4.502, 8.722, 12.448], [8.625, 1.405, 6.155], [3.884, 7.799, 13.646], [2.862, 2.906, 7.195], [1.826, 6.92, 8.548], [10.411, 3.842, 6.106], [8.9, 4.699, 19.484], [6.499, 3.457, 7.429], [7.624, 4.631, 7.473], [4.256, 3.054, 6.274], [7.015, 5.874, 6.649], [8.949, 10.359, 5.733], [6.014, 8.166, 12.394], [7.37, 8.236, 5.607], [8.954, 0.646, 11.802], [3.783, 0.12, 7.302], [3.643, 4.689, 9.722], [3.461, 9.398, 6.271], [7.507, 8.379, 11.798], [7.291, 8.768, 8.813], [8.755, 1.414, 7.799], [6.473, 4.24, 11.436], [8.893, 2.992, 13.743], [6.622, 4.12, 9.836], [8.432, 1.922, 12.623], [2.839, 4.612, 15.688], [2.096, 7.242, 5.402], [6.136, 8.044, 7.923], [7.091, 1.838, 5.669], [4.462, 4.621, 16.106], [9.135, 4.276, 7.018], [0.604, 6.722, 5.889], [6.324, 7.329, 6.46], [3.176, 3.6, 8.654], [7.052, 0.754, 17.052], [10.397, 0.206, 12.308], [6.931, 2.48, 9.639], [7.843, 4.937, 9.036], [9.776, 2.42, 5.524], [7.505, 8.018, 10.215], [1.675, 8.344, 9.36], [1.421, 3.504, 6.689], [3.222, 7.095, 7.725], [8.96, 4.522, 13.255], [3.409, 7.758, 6.247], [8.639, 8.682, 7.854], [5.065, 4.037, 12.249], [4.869, 7.239, 5.738], [3.81, 8.533, 10.993], [10.0, 7.893, 5.624], [8.78, 8.806, 6.206], [2.135, 10.516, 10.897], [7.026, 10.352, 9.061], [5.143, 2.651, 13.081], [1.4, 2.168, 14.614], [3.774, 4.079, 11.228], [10.398, 2.623, 14.249], [5.224, 0.85, 7.078], [3.758, 9.966, 8.763], [9.377, 5.136, 16.09], [5.233, 4.897, 9.322], [0.204, 5.249, 5.269], [0.657, 6.54, 7.507], [2.834, 9.354, 9.972], [5.748, 2.313, 6.557], [9.061, 1.05, 10.254], [3.928, 2.585, 21.44], [6.432, 2.789, 21.854], [8.249, 2.779, 25.456], [6.557, 1.291, 19.732], [7.701, 6.258, 20.143], [4.999, 4.339, 21.469], [5.188, 8.014, 21.375], [3.992, 9.836, 21.542], [0.486, 6.584, 13.744], [2.999, 6.284, 25.45], [10.304, 8.068, 21.342], [10.691, 2.782, 25.399], [9.506, 0.415, 15.974], [8.251, 6.278, 25.451], [2.992, 9.783, 25.454], [10.644, 8.034, 23.442], [9.396, 8.031, 25.029], [1.278, 2.851, 21.604], [6.809, 9.779, 23.929], [1.334, 0.864, 19.768], [9.396, 1.028, 25.031], [9.244, 6.21, 21.565], [7.922, 4.526, 23.639], [4.018, 6.304, 18.211], [9.234, 9.906, 21.306], [4.143, 1.03, 25.029], [5.395, 1.029, 23.444], [7.924, 1.026, 23.643], [2.63, 2.589, 19.77], [5.395, 8.028, 23.442], [4.143, 8.032, 25.026], [4.145, 4.531, 25.03], [10.425, 1.033, 21.262], [6.559, 9.715, 21.547], [1.306, 6.232, 21.857], [1.559, 6.284, 23.923], [7.765, 9.739, 19.678], [6.585, 6.336, 21.812], [6.809, 6.278, 23.928], [7.923, 8.03, 23.641], [5.395, 4.529, 23.446], [10.646, 1.03, 23.443], [1.252, 9.812, 21.79], [10.692, 6.283, 25.396], [2.557, 6.326, 20.242], [1.389, 1.511, 16.086], [9.105, 0.934, 19.284], [2.673, 8.034, 23.635], [2.674, 1.033, 23.637], [3.916, 0.902, 19.498], [6.808, 2.776, 23.929], [7.644, 4.204, 16.344], [1.556, 9.783, 23.924], [0.443, 9.73, 18.002], [5.244, 1.016, 21.319], [10.687, 9.783, 25.398], [1.56, 2.782, 23.926], [2.998, 2.783, 25.455], [6.415, 3.016, 17.736], [5.229, 7.933, 16.25], [8.774, 7.971, 19.942], [9.243, 2.758, 21.131], [5.434, 9.779, 25.396], [9.396, 4.527, 25.026], [5.44, 2.779, 25.403], [5.442, 6.283, 25.402], [8.244, 9.779, 25.462], [2.674, 4.532, 23.639], [4.039, 6.23, 21.654], [10.383, 4.542, 21.287], [10.646, 4.528, 23.44], [2.551, 9.691, 20.068], [9.092, 3.009, 17.58], [8.029, 2.728, 19.414], [2.914, 6.08, 14.979], [4.029, 2.882, 18.131], [3.762, 8.001, 19.945], [3.564, 4.498, 19.879], [8.94, 8.19, 15.495], [4.643, 1.076, 16.116], [2.006, 1.215, 13.42], [10.357, 6.769, 17.92], [1.722, 9.104, 13.077], [7.729, 2.858, 14.892], [7.046, 5.745, 14.985], [10.551, 4.645, 17.827], [6.191, 4.566, 19.853], [4.978, 4.661, 18.194], [10.162, 8.326, 17.066], [0.992, 5.076, 19.684], [1.224, 8.292, 15.822], [3.22, 9.268, 17.946], [6.568, 5.511, 17.588], [0.999, 2.876, 18.494], [5.744, 9.843, 18.506], [5.307, 1.278, 17.845], [8.433, 7.402, 12.645], [7.948, 10.026, 15.976], [2.45, 3.433, 14.66], [8.938, 6.268, 14.169], [5.282, 1.029, 14.154], [1.858, 7.62, 14.247], [5.104, 6.367, 14.832], [6.84, 10.352, 14.482], [6.253, 7.701, 19.592], [4.716, 8.26, 18.018], [1.797, 4.75, 16.874], [10.646, 1.218, 17.631], [1.282, 8.012, 19.985], [8.327, 9.084, 17.736], [4.92, 5.271, 13.246]]}, "run_times": ["melt and quench of 2 cells with the learned potential PET-MAD, 64 runs (183 atoms): 2,606 to 5,944 s each on 4 vCPUs (AMD EPYC, Intel Xeon).", "r²SCAN relaxation, 127 runs (183 atoms): 111 to 763 s each on 16 vCPUs (AMD EPYC, Intel Xeon).", "HSE06 single point, 4 runs (183 atoms): 611 to 882 s each on 16 vCPUs (AMD EPYC, Intel Xeon)."]}